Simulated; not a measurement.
{"formula": "Hg3GeS2F6", "space_group": "P-3m1", "property": "effective masses", "method": {"name": "r²SCAN+rVV10 without spin–orbit coupling or phonons, as the bare bands' conductivity masses, averaged over each edge's carriers at 300 K", "program": "The DFT code and BoltzTraP2 26.3.1", "known_error": "In our tests against HSE06 with spin–orbit coupling, r²SCAN's mean masses were 8% off for the electrons of 12 semiconductors and 13% off for the holes of nine, which were mostly too light."}, "notes": ["A carrier's mass is the harmonic mean over directions.", "The distance to the next band is the least at one k-point, among the states within 0.1 eV of the edge.", "Spin–orbit coupling on its heavy atoms can change the masses markedly.", "The remaining notes are on the crystal's structure and ground state.", "The gap of a halide in r²SCAN+rVV10 is typically 25 to 35% too narrow, by our tests."], "caution": "The crystal's structure or ground state is in some doubt; see the notes after the results.", "values": {"electron_mass_mₑ": 0.64, "electron_masses_by_direction_mₑ": {"in the ab plane": 0.56, "along c": 0.89}, "electron_density_of_states_mass_mₑ": 0.65, "effective_density_of_conduction_states_at_300_K_per_cm3": 1.3e+19, "conduction_bottom_at": "Γ", "distance_to_the_next_conduction_band_eV": 1.88, "hole_mass_mₑ": 3.0, "hole_masses_by_direction_mₑ": {"in the ab plane": 5.3, "along c": 1.6}, "hole_density_of_states_mass_mₑ": 8.1, "effective_density_of_valence_states_at_300_K_per_cm3": 5.8e+20, "valence_top_at": "M", "distance_to_the_next_valence_band_eV": 0.0}, "structure": {"cell": {"a": 7.416, "c": 4.49}, "sites": [["Hg", "3e", 0.5, 0, 0], ["Ge", "1b", 0, 0, 0.5], ["S", "2d", "1/3", "2/3", 0.2223], ["F", "6i", 0.1158, 0.8842, 0.2736]], "relaxed_in": "r²SCAN+rVV10", "starting_structure": "a calculated one, made by putting other elements into a structure from the Materials Project or the Crystallography Open Database and relaxing it with the learned potential PET-OMat"}, "ground_state": {"method": "r²SCAN+rVV10", "program": "dft", "energy_above_hull_meV_per_atom": 55, "magnetic_order": "none"}, "notes_on_the_results": {"notes": ["The remaining notes are on the crystal's structure and ground state.", "The crystal lies 55 meV per atom above another structure of this formula, one from Alexandria in space group C2/m."]}, "run_times": {"this_property": ["r²SCAN+rVV10 single point with band energies (12 atoms, 36 k-points, bands at 31 k-points): 11 s on 4 vCPUs (Intel Xeon).", "r²SCAN+rVV10 single point with band energies, 4 runs (12 atoms, 36 k-points): from 9 s (bands at 211 k-points) to 18 s (bands at 320 k-points) on 16 vCPUs (AMD EPYC), summing to 53 s.", "BoltzTraP2, band interpolation and Boltzmann transport (12 atoms, 6 bands, 467 irreducible k-points): 6 s on 4 vCPUs (AMD EPYC).", "Together these used 15 vCPU-minutes."]}}